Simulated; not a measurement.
{"formula": "Ni5InAs", "space_group": "P4/mmm", "property": "plasma frequency and Fermi velocity", "method": {"name": "r²SCAN", "program": "The DFT code and BoltzTraP2 26.3.1", "known_error": "In our tests on 28 metals, its plasma frequencies missed the measured ones by 13% in the median and were mostly too high, most of all in the magnets Fe and FeSn, at 1.7 and 2.6 times the measured."}, "notes": ["BoltzTraP2 interpolated the bands from 216 irreducible k-points. The sums over the Fermi surface are at 300 K, without spin–orbit coupling. The plasma frequency is Drude's, unscreened. All electrons are taken to have one mean free path λ, which isn't calculated. Correlations that make electrons heavier are left out."], "values": {"plasma_frequency_eV": 2.84, "rms_fermi_velocity_1e5_m_per_s": 4.78, "resistivity_times_mean_free_path_1e-16_ohm_m2": 31.3, "lowest_plasma_frequency_eV": 2.67, "highest_plasma_frequency_eV": 3.14, "resistivity_times_mean_free_path_along_best_axis_1e-16_ohm_m2": 24.7, "resistivity_times_mean_free_path_along_worst_axis_1e-16_ohm_m2": 36.1}, "structure": {"cell": {"a": 3.72, "c": 6.47}, "sites": [["Ni", "1a", 0, 0, 0], ["Ni", "4i", 0, 0.5, 0.2867], ["In", "1c", 0.5, 0.5, 0], ["As", "1b", 0, 0, 0.5]], "relaxed_in": "r²SCAN", "starting_structure": "a calculated one, made by putting other elements into a structure from the Materials Project or the Crystallography Open Database and relaxing it with the learned potential PET-OMat"}, "ground_state": {"method": "r²SCAN", "program": "dft", "energy_above_hull_meV_per_atom": 2, "magnetic_order": "none"}, "notes_on_the_results": {"notes": ["The plasma frequency is 2.67 eV in the ab plane and 3.14 along c, with a root mean square of 2.84. On their own k-mesh, these sums have 0.17 states per eV and atom at the Fermi level.", "The resistivity times λ is 36.1 × 10⁻¹⁶ Ω m² in the ab plane and 24.7 along c, with a harmonic mean of 31.3."]}, "run_times": {"this_property": ["r²SCAN single point with band energies, 3 runs (7 atoms, 486 k-points): from 9 s (bands at 90 k-points) to 29 s (bands at 320 k-points) on 4 vCPUs (AMD EPYC), summing to 51 s.", "BoltzTraP2, band interpolation and Boltzmann transport, 2 runs (7 atoms, 8 bands): 5 s (90 irreducible k-points) and 5 s (216 irreducible k-points) on 4 vCPUs (AMD EPYC).", "Together these used 4.1 vCPU-minutes."]}}